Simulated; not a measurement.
{"formula": "LiTaO3", "space_group": "Pnma", "property": "point defect", "of": {"defect": "Ta on Li's site"}, "method": {"name": "r²SCAN supercell at one k-point, searched from several starting structures in PBEsol, relaxed in VASP, given its energies by single points in our DFT code, corrected for its size, and set against HSE06's band edges", "program": "VASP 6.6.1 for the supercells' structures, with our DFT code for their energies, our DFT code for the band edges and the permittivity, and pydefect 0.10.1 for the correction", "known_error": "This sort of defect wasn't checked systematically, but donors' levels deeper than 0.1 eV were 0.4 eV from measured ones on average, and anion vacancies' 0.6 eV; formation energies were 0.5 eV off for Schottky and Frenkel pairs, nearly all in halides, and a like calculation of neutral oxygen vacancies was 0.8 eV off. All those tests but the oxygen vacancies' had VASP's energies for the supercells, and not our DFT code's. The cells weren't relaxed again in our DFT code, which would usually change the energies only slightly. A capture's relaxation and emission peak are more sensitive to that."}, "notes": ["Charges from +4 to +2 were calculated, in a supercell of 80 atoms whose images lie 9.9 Å apart. There, at one mean-value k-point, away from Γ, VASP relaxed twelve defect structures with PBEsol, and then, with r²SCAN, the best at each charge that the defect held. A relaxation stops, often at its first step in the second functional, once it is predicted to gain under 4 meV more in the first or 8 meV in the second, and that gain is counted. One that runs out of steps may have up to 50 meV left. The size correction (after Kumagai and Oba) uses a static permittivity of 19 to 76 by axis.", "Where Ta has a partly filled d or f shell, its levels are less sure, since r²SCAN misplaces such a shell.", "Each charge's spin was chosen at a k-point that splits degenerate levels, and in PBEsol unless another came close there, so a higher one may be the true one. Only the nearest neighbours are listed, so longer bonds may be left out. In such a compound of Ta, HSE06's gap may be too wide as well as too narrow, and the levels' depths err with it. The edges' error also passes into the formation energies of charged states, and of those with a shallow or localised carrier.", "The remaining notes are on the crystal's structure and ground state.", "In a wide-gap oxide of Ti, V, Nb, Ta, Mo or W, the gap in r²SCAN is typically 0 to 15% below the measured edge of absorption, by our tests."], "caution": "Some of these results are doubtful; see the notes after them.", "values": {"host_band_gap_eV": 4.24, "stable_charges": [4, 3, 2, 1], "further_charges_may_be_stable": true, "transition_levels": [{"charges": "+4/+3", "above_valence_band_eV": 3.18, "below_conduction_band_eV": 1.06}, {"charges": "+3/+2", "above_valence_band_eV": 3.69, "below_conduction_band_eV": 0.55}, {"charges": "+2/+1", "above_valence_band_eV": null, "below_conduction_band_eV": null}], "formation_energy_with_fermi_level_at_valence_band_top_eV": {"+4": -12.41, "+3": -9.23, "+2": -5.54, "+1": null}, "formation_energy_with_fermi_level_in_mid_gap_eV": -3.93, "growth_for_these_energies": {"favours_the_defect": "most", "chemical_potentials_from_elements_at_0_K_eV": {"Ta": -0.48, "Li": -1.47}, "in_equilibrium_with": ["the phases into which the crystal would decompose, in its place", "solid Li₃TaO₄ from the Materials Project", "solid LiTaO₂ (structure by analogy)"]}, "opposite_growth": {"chemical_potentials_from_elements_at_0_K_eV": {"Ta": -5.76, "Li": -2.53}, "in_equilibrium_with": ["the phases into which the crystal would decompose, in its place", "solid Li₃TaO₄ from the Materials Project", "solid LiTa₃O₈ from the Materials Project", "solid Li₁₅Ta₁₆O₄₈ (structure by analogy)"], "adds_to_formation_energy_eV": 4.23}, "unpaired_electrons": {"+4": 0, "+3": 1, "+2": 0}, "capture_of_a_carrier": {"charge_before": 3, "captures": "hole", "zero_phonon_line_eV": 3.18, "relaxation_energy_eV": 0.77, "mean_phonon_energy_meV": 73, "huang_rhys_factor": 10.5, "classical_barrier_to_nonradiative_capture_eV": 1.9, "emission_peak_if_radiative_eV": 2.41, "emission_width_at_300_K_eV": 0.59}}, "structure": {"cell": {"a": 5.076, "b": 8.499, "c": 4.702}, "sites": [["Li", "4a", 0, 0, 0], ["Ta", "4c", 0.0564, 0.25, 0.4431], ["O", "4c", 0.3917, 0.25, 0.6924], ["O", "8d", 0.2022, 0.6023, 0.7068]], "relaxed_in": "r²SCAN", "starting_structure": "a calculated one from the Materials Project"}, "ground_state": {"method": "r²SCAN", "program": "our DFT code", "energy_above_hull_meV_per_atom": 111, "magnetic_order": "none"}, "notes_on_the_results": {"notes": ["Aligned by the mean electrostatic potential, HSE06's valence-band top lies 0.76 eV below r²SCAN's, and its conduction-band bottom 0.32 eV above r²SCAN's, whose gap is 3.16 eV with the supercell's settings. These values leave out spin–orbit coupling, which hardly changes the ground state's gap. Unless it is said below, a deep level stays put while those edges move, so its depth changes by that edge's shift.", "The formation energies and levels are from single points in our DFT code with r²SCAN, at the same k-point, on the structures that VASP relaxed: the perfect cell's and the defect's at charges of +4, +3 and +2. The elements' energies are our DFT code's too, as the chemical potentials are. The structures, the spins, the orbitals that decide which states count, the band masses and the relaxation that follows a capture are VASP's. So are r²SCAN's own gap and band edges above, and the energy by which the perfect crystal traps a carrier, which therefore compares only roughly with the energies here.", "The level (+2/+1) isn't settled: at a charge of +1, its electron might trap itself in so polar a crystal, and no distortion that would trap it was calculated. It isn't known whether the defect can turn negative.", "At a charge of +4, it has 7 O at 1.95 to 2.18 Å, where Li had 4 O at 1.93 to 2.00 Å, and lies 0.4 Å off the site, and one O atom has moved 0.7 Å towards the defect's site. At a charge of +3, with one unpaired electron and 56% of the atoms' spin on one Ta, it has 7 O at 2.00 to 2.23 Å, where Li had 5 O at 1.93 to 2.37 Å, and lies 0.4 Å off the site. At a charge of +2, it has 7 O at 2.01 to 2.27 Å, where Li had 4 O at 1.93 to 2.00 Å, and lies 0.4 Å off the site.", "These energies put the crystal 73 meV per atom above its competing phases of other formulas, so it is taken as level with them, which narrows the chemical potentials' range or fixes them.", "At a charge of +3 the defect can capture a hole from the valence-band top, which frees 3.18 eV. The atoms then move, by 1.9 amu^½ Å in mass-weighted distance, and give 0.77 eV to phonons, so the emission peaks at 2.41 eV. Of that relaxation, 0.35 eV is the correction for the cell's size, mostly for the ions' polarisation beyond it. The motion and its forces are only those within the cell. By the forces that set off that motion, the phonons' mean energy is 73 meV, and so the Huang–Rhys factor is 10. That makes the band 0.56 eV wide at half its height in the cold, and 0.59 eV at 300 K. The two states' parabolas cross 1.9 eV up, which is the classical barrier to capture without light. Any error in HSE06's gap passes into these energies. Stiff modes rule the phonons' mean energy, so the Huang–Rhys factor is a lower bound. This isn't the light of a transition within Ta's own d or f shells, which wasn't calculated. The hole is taken from its band's edge, though by this method it first traps itself in this crystal, by 0.63 eV, which would lower the zero-phonon line by as much. In our tests in GaN, this method's emission peaks were 0.15 to 0.9 eV too low.", "These further numbers aren't settled. With a calculated band mass of 1.1 free-electron masses, a hydrogen-like model would bind the electron at a charge of +1 by roughly 0.039 eV.", "Whether a charge more negative than +1 is stable isn't known, since that turns on an energy that this method can't give.", "These numbers aren't settled, and are only for information. With the Fermi level at the valence-band top, the formation energy came out at −1.34 eV or less at a charge of +1 and 2.89 eV or less at 0. A bound isn't a run's energy, but that of the next charge with a weakly bound carrier added.", "O₂ is taken as no richer than at 1000 K and 1 bar, and all else is at 0 K. With the Fermi level less than 3.10 eV above the valence-band top its energy is below zero, so it would form until it had pushed the Fermi level back. No growth is in equilibrium with so unstable a crystal. Its own atoms' chemical potentials are on average 0.07 eV higher than those that are used, and one element's may be many times that, which would shift the formation energies, but not the levels.", "The remaining notes are on the crystal's structure and ground state.", "The crystal lies 111 meV per atom above another structure of this formula, a measured one (COD 2101846) in space group R3c."]}, "run_times": {"this_property": ["Our DFT code, r²SCAN single point, 5 runs: from 11 s (20 atoms, 48 k-points) to 2.1 min (80 atoms, 1 k-point, spin-polarised, charged cell) on 4 vCPUs, summing to 4.9 min.", "Our DFT code, HSE06 single point (20 atoms, 32 k-points): 26 s on 16 vCPUs (AMD EPYC).", "Our DFT code, r²SCAN single point with band energies (20 atoms, 108 k-points, bands at 4 k-points): 16 s on 4 vCPUs (Intel Xeon Platinum 8488C).", "Our DFT code, r²SCAN DFPT Γ-point phonons, permittivity and Born charges with their ground state (20 atoms, 48 k-points, 192-point k-mesh for the field's response in a reduced basis): 4.0 min on 16 vCPUs (AMD EPYC).", "pydefect, finite-size charge corrections, 17 runs: 2 to 3 s each on 4 vCPUs, summing to 40 s.", "Its runs, timed or not, include those on the perfect crystal, and any on an element, but not those behind its hull of competing phases."]}}